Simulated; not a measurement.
{"formula": "In2Ga4Bi", "space_group": "P2/m", "property": "orbital make-up of the electronic states", "method": {"name": "r²SCAN, with Löwdin's projections of the states", "program": "our DFT code", "known_error": "In our tests on 61 crystals, our DFT code and VASP agreed within 0.05 eV on a centre and 1 point on a share nine times in ten, but another choice of orbitals often changes a share by 10 to 60% of itself, and typically moves a centre by 0.1 eV, or by 0.3 for an early metal's d and 0.7 for a metal's p."}, "notes": ["Our DFT code projects the states on free atoms' orbitals, made orthogonal by Löwdin's method, and our own script averages over energy, so counts and shares are approximate.", "A shell's centre is the mean energy of the middle 80% of its filled states, over all its element's atoms, and its marks are the means around their 10% and 90% points. Its count includes its share of the bonds, so a formally empty shell has one too.", "Energies are from the Fermi level, and states are counted down to −17 eV. A shell may have gaps between its marks, so its centre is a mean and needn't be a level. Weight in a distant band can pull a mark far out, and the centre too.", "Densities of states are of both spins, and are converged to about 5%, except beside narrow peaks and in dips. Those at the Fermi level are averaged over about 0.1 eV, so beside a steep edge they take in its tail.", "The rest of the states lies in shells that aren't named, such as most elements' outer s, or in no orbital, as between the atoms.", "These states are calculated without spin–orbit coupling, which would split Bi 6p and In 5p."], "values": {"filled_shells": {"In 5s": {"electrons_per_atom": 1.2, "centre_eV": -4.66, "lower_mark_eV": -8.6, "upper_mark_eV": -1.1}, "In 5p": {"electrons_per_atom": 1.7, "centre_eV": -3.64, "lower_mark_eV": -8.4, "upper_mark_eV": -0.5}, "Ga 4s": {"electrons_per_atom": 1.3, "centre_eV": -5.32, "lower_mark_eV": -9.7, "upper_mark_eV": -1.2}, "Ga 4p": {"electrons_per_atom": 1.8, "centre_eV": -4.06, "lower_mark_eV": null, "upper_mark_eV": -0.7}, "Bi 6s": {"electrons_per_atom": 1.8, "centre_eV": -10.75, "lower_mark_eV": -12.6, "upper_mark_eV": -4.9}, "Bi 6p": {"electrons_per_atom": 3.0, "centre_eV": -2.85, "lower_mark_eV": -6.9, "upper_mark_eV": -0.6}}, "states_at_the_fermi_level_per_eV_per_atom": 0.4, "mean_states_per_eV_per_atom_in_ranges_from_the_fermi_level": {"−1.5 to 0 eV": 0.43, "−0.3 to 0 eV": 0.41, "0 to 0.3 eV": 0.42, "0 to 1.5 eV": 0.43}, "shares_at_the_fermi_level_percent": {"Ga 4p": 37, "In 5p": 21, "Ga 4s": 15, "Bi 6p": 15, "In 5s": 7, "Bi 6s": 2, "the rest": 2}, "states_at_the_fermi_level_per_eV_per_atom_of_its_element": {"In 5s": 0.098, "In 5p": 0.3, "Ga 4s": 0.11, "Ga 4p": 0.26, "Bi 6s": 0.047, "Bi 6p": 0.41}}, "structure": {"cell": {"a": 3.24, "b": 3.438, "c": 14.689, "beta": 96.18}, "sites": [["In", "2m", 0.2957, 0, 0.5919], ["Ga", "2m", 0.4124, 0, 0.8266], ["Ga", "2n", 0.1375, 0.5, 0.2744], ["Bi", "1e", 0.5, 0.5, 0]], "relaxed_in": "r²SCAN", "starting_structure": "a calculated one from the Alexandria database"}, "ground_state": {"method": "r²SCAN", "program": "our DFT code", "energy_above_hull_meV_per_atom": 141, "magnetic_order": "none"}, "notes_on_the_results": {"notes": ["Part of Ga 4p lies far down, among the s bands, which pull its lower mark down to −9.4 eV, so that isn't given as a value.", "Within 1.5 eV of the Fermi level the density of states, per eV and atom and averaged over about 0.1 eV, is highest (0.51) at +1.25 eV. Within 1.5 eV of the Fermi level it is lowest (0.37) at +0.60 eV.", "The remaining notes are on the crystal's structure and ground state.", "The crystal's structure is within 0.1 Å of space group Cmmm."]}, "run_times": {"this_property": ["Our DFT code, r²SCAN single point with density of states (7 atoms, 330 k-points, 1,900-point k-mesh for the density of states): 28 s on 16 vCPUs (AMD EPYC)."]}}